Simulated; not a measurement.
{"formula": "La2NiIr3", "space_group": "R-3m", "property": "electric field gradients and quadrupole couplings", "method": {"name": "r²SCAN", "program": "our DFT code", "known_error": "These runs use's own PAW data, which differ from the ground state's."}, "notes": ["The gradients are for atoms at rest. Vzz is the tensor's principal value of largest size. A coupling is the size of eQVzz/h, for the isotope's tabulated quadrupole moment Q (Stone, IAEA, INDC(NDS)-0833, 2021).", "Spin–orbit coupling is left out, which can move the gradients at and beside Ir. In our tests it moved some heavy elements' by next to nothing, and Bi's in Bi₂Se₃ by over half."], "caution": "Some of these results are doubtful; see the notes after them.", "values": {"sites": {"La": {"Vzz_1e21_V_per_m2": 0.42, "asymmetry": 0.0, "isotope": "139La", "quadrupole_coupling_size_MHz": 2.07, "highest_NQR_line_MHz": 0.444}, "Ni": {"Vzz_1e21_V_per_m2": -1.53, "asymmetry": 0.0, "isotope": "61Ni", "quadrupole_coupling_size_MHz": 5.98, "highest_NQR_line_MHz": 2.99}, "Ir": {"Vzz_1e21_V_per_m2": -28.1, "asymmetry": 0.44, "Vzz_axis": "at 39° to its shortest bond (to Ni)", "isotope": "191Ir", "quadrupole_coupling_size_MHz": 554, "highest_NQR_line_MHz": 286}}}, "structure": {"cell": {"a": 5.482, "c": 12.662}, "sites": [["La", "6c", 0, 0, 0.3736], ["Ni", "3a", 0, 0, 0], ["Ir", "9d", 0.5, 0, 0.5]], "relaxed_in": "r²SCAN", "starting_structure": "a guess, made by putting other elements into another crystal's structure, and relaxing or resizing it with learned potentials"}, "ground_state": {"method": "r²SCAN", "program": "our DFT code", "energy_above_hull_meV_per_atom": 0, "magnetic_order": "none"}, "notes_on_the_results": {"notes": ["By Löwdin's projections in our DFT code, Ir's d orbitals hold 8.03 electrons, and dxy + dx²−y² − (dxz + dyz)/2 − dz² is +0.23, with z along the axis of Vzz. These counts move charge from anions to cations, so they compare only between sites with like neighbours, and to about 0.03 electron. A positive imbalance makes Vzz more positive, but uneven p orbitals, which aren't counted, often outweigh it.", "The gradient at Ir is less sure than the known error says.", "The gradient at Ni is less sure than the known error says. In our repeats of gradients over 0.3 × 10²¹ V/m² that passed our other checks, our DFT code's and VASP's sizes differed by over a quarter at 17 of 48 sites of Ni, against 4% of the sites of most other elements.", "At La and Ni, a coarser mesh of k-points may change the gradient by up to a quarter, or by 0.04 × 10²¹ V/m² where it is small."]}, "run_times": {"this_property": ["Our DFT code, r²SCAN single point with electric field gradients (6 atoms, 16×16×16 k-mesh): 54 s on 4 vCPUs (Intel Xeon).", "Our DFT code, r²SCAN single point with electric field gradients on a coarser k-mesh as a check (6 atoms, 12×12×12 k-mesh): 20 s on 4 vCPUs (Intel Xeon).", "Our DFT code, r²SCAN single point (6 atoms, 1,024 k-points): 22 s on 4 vCPUs (AMD EPYC).", "Together these used 6.4 vCPU-minutes."]}}